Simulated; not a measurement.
{"formula": "Sr2ZnGe2O7", "space_group": "P-42_1m", "property": "large polarons", "method": {"name": "r²SCAN, by Fröhlich's model and Feynman's solution of it, from the band masses, the Born charges and the vibrations at Γ", "program": "dft", "known_error": "In our tests on six simple semiconductors and halides, the electrons' coupling lay within 20% of the value that follows from measurements in five (listed by Devreese, arXiv:cond-mat/0004497) and was half of it in CuCl (whose measured phonon we took from memory), and holes, edges of d or f bands and compounds of Pb, Bi or Po weren't tested."}, "notes": ["Masses are in electron masses, at the polar phonons' energy from each band edge, and α is the Fröhlich coupling. The model leaves out short-range forces, which can trap a carrier whatever its α.", "The remaining notes are on the crystal's structure and ground state.", "The gap in r²SCAN is typically 20 to 30% too narrow, by our tests."], "values": {"electron_frohlich_coupling": 2.4, "electron_polaron_binding_meV": 121, "electron_polaron_mass_m_e": 0.65, "hole_frohlich_coupling": null, "hole_polaron_binding_meV": null, "hole_polaron_mass_m_e": null, "mean_longitudinal_polar_phonon_meV": 49}, "structure": {"cell": {"a": 8.153, "c": 5.33}, "sites": [["Sr", "4e", 0.1651, 0.6651, 0.4932], ["Zn", "2a", 0, 0, 0], ["Ge", "4e", 0.3569, 0.8569, 0.0474], ["O", "2c", 0, 0.5, 0.8198], ["O", "4e", 0.3616, 0.8616, 0.7245], ["O", "8f", 0.082, 0.1787, 0.7932]], "relaxed_in": "r²SCAN", "starting_structure": "a measured one from the Crystallography Open Database"}, "ground_state": {"method": "r²SCAN", "program": "dft", "energy_above_hull_meV_per_atom": 0, "magnetic_order": "none"}, "notes_on_the_results": {"notes": ["ε∞ is 3.06 and ε₀ is 9.21, and 1/ε∞ − 1/ε₀, as a mean over directions, is 0.217. The longitudinal polar modes that screen most lie between 19 and 101 meV. One mean stands for them only roughly.", "Electrons, at Γ: the conductivity mass is 0.40, and α uses ⟨√m⟩² = 0.40. Summed over the polar modes, α is 2.40, and with a mean phonon of 49 meV the length √(ħ/2mω) is 13.9 Å. The polaron is bound by 121 meV, and its mass is 0.65.", "Holes, at Z: the conductivity mass is 4.6, and α uses ⟨√m⟩² = 4.8. Summed over the polar modes, α is 8.33, and with a mean phonon of 49 meV the length √(ħ/2mω) is 4.0 Å. The polaron is bound by 503 meV, and its mass is 230. The polaron's binding and mass are unsure, since so strongly coupled a carrier may well trap itself and hop, which a large polaron's model doesn't describe. None of these numbers for the holes counts as a value, since in r²SCAN another valley, or a flat stretch of the band, lies within 0.05 eV of their edge, and the model leaves that out."]}, "run_times": {"this_property": ["r²SCAN DFPT Γ-point phonons, permittivity and Born charges with their ground state (24 atoms, 24 k-points, 96-point k-mesh for the field's response in a reduced basis): 4.9 min on 16 vCPUs (AMD EPYC).", "r²SCAN single point with band energies, 2 runs (24 atoms, 24 k-points, bands at 49 k-points): 16 s each on 16 vCPUs (AMD EPYC).", "r²SCAN single point with band energies, 2 runs (24 atoms, 24 k-points, bands at 3 k-points): 16 to 23 s each on 4 vCPUs.", "Together these used 90 vCPU-minutes."]}}